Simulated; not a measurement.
{"formula": "GaN", "space_group": "F-43m", "property": "the electronic and static permittivities, Born charges and optical vibrations at Γ", "method": {"name": "the dielectric response, starting from the crystal as relaxed in r²SCANh", "program": "our DFT code", "run_in": "r²SCANh", "by_quantity": ["birefringence: r²SCANh, of the electrons alone, at long wavelengths; in size", "refractive index: r²SCANh, of the electrons alone, at long wavelengths"], "in_general": "Perturbation theory gives the electronic permittivity and, except in most magnets, the Born charges. Where it can't take the ground state's functional, another stands in. Harmonic vibrations give the ions' part. Against measurements, r²SCAN's electronic permittivity was typically 5% off (HSE06's 2%), at worst 31% high or 66% low, and the top frequency 3%. Across 120 crystals, r²SCAN's static permittivity was typically 4% off below 20, and 21% above. Our DFT code gives the electrons' response and force constants. A repeat uses VASP. Our own scripts take slopes where runs give only forces or Berry phases, impose symmetry and sum rules, find the modes, and apply Gonze and Lee's formulas.", "caveats": ["Our DFT code calculated the response to a field and the vibrations at Γ by perturbation theory in r²SCANh, for the relaxed crystal. The field's k-mesh was a little too coarse. So the response is corrected by two thirds of the change that r²SCAN shows from that mesh to a converged one, since HSE06's electronic permittivity changed by about that share in our tests."]}, "values": {"electronic_permittivity": 5.23, "static_permittivity": 9.6, "refractive_index": 2.287, "birefringence": 0, "lowest_optical_vibration_at_Γ_in_cm⁻¹": 555, "highest_vibration_at_Γ_without_the_longitudinal_shift_in_cm⁻¹": 555, "highest_vibration_at_Γ_with_the_longitudinal_shift_in_cm⁻¹": 751}, "structure": {"cell": {"a": 4.486}, "sites": [["Ga", "4a", 0, 0, 0], ["N", "4c", 0.25, 0.25, 0.25]], "relaxed_in": "r²SCANh", "starting_structure": "a calculated one from the Open Quantum Materials Database"}, "notes_on_the_results": {"notes": ["Our DFT code calculated the response to a field and the vibrations at Γ by perturbation theory in r²SCANh, for the relaxed crystal. The field's k-mesh was a little too coarse. So the response is corrected by two thirds of the change that r²SCAN shows from that mesh to a converged one, since HSE06's electronic permittivity changed by about that share in our tests. Uncorrected, its mean is 5.21.", "Electronic permittivity ε∞, with the ions held: 5.23. Well below the gap and above the vibrations, the mean gives a refractive index of 2.287.", "Born charges in e, as means over directions: Ga +2.68, N −2.68.", "Static permittivity, with the ions free and the cell held: 9.58. The ions' part comes from the vibration at 555 cm⁻¹, whose kinetic energy is 83% N and 17% Ga.", "Optical vibrations at Γ, without the longitudinal shift, in cm⁻¹: 555* (×3). Those marked * are infrared-active. With the field that a long polar wave brings, the highest frequency in any direction is 751 cm⁻¹."]}, "run_times": {"this_calculation": ["Our DFT code, r²SCANh DFPT Γ-point phonons with their ground state (2 atoms, 9×9×9 k-mesh): 51 s on 16 vCPUs (AMD EPYC).", "Our DFT code, r²SCANh single point (2 atoms, 6×6×6 k-mesh): 3 s on 16 vCPUs (Intel Xeon).", "Our DFT code, r²SCANh DFPT permittivity and Born charges with their ground state, 2 runs (2 atoms): 9 s (6×6×6 k-mesh) and 18 s (9×9×9 k-mesh) on 16 vCPUs (Intel Xeon).", "Our DFT code, r²SCAN DFPT permittivity and Born charges with their ground state, 2 runs (2 atoms, 9×9×9 k-mesh): 7 s and 19 s (10×10×10 k-mesh for the field's response in a reduced basis) on 4 vCPUs (AMD EPYC).", "Together these used 23 vCPU-minutes."]}}